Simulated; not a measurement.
{"formula": "RbLiB2Br8", "space_group": "R-3", "property": "relaxed structure and formation energy", "method": {"name": "r²SCAN+rVV10", "program": "dft"}, "notes": ["A learned potential took the relaxation's first steps, and DFT finished it. No distortion of lower symmetry was looked for, except any that an order of spins or orbitals brings, so the crystal may be unstable against one.", "The hull is built from a list of measured and predicted phases of these elements, in the same method. Most of those were relaxed by a learned potential and then loosely by DFT, which in a few left the potential's cell as it was.", "A label such as Br1 counts that element's sites, in the structure's order.", "Our list of phases has no other structure of this formula, so none was compared.", "The gap of a halide in r²SCAN+rVV10 is typically 25 to 35% too narrow, by our tests."], "structure": {"cell": {"a": 6.324, "c": 27.557}, "sites": [["Rb", "3a", 0, 0, 0], ["Li", "3b", 0, 0, 0.5], ["B", "6c", 0, 0, 0.2499], ["Br", "6c", 0, 0, 0.323], ["Br", "18f", 0.0057, 0.3073, 0.7736]], "relaxed_in": "r²SCAN+rVV10", "before_relaxation": {"source": "a calculated one from the Alexandria database", "space_group": "R-3", "cell": {"a": 6.487, "c": 29.534}, "sites": [["Rb", "3a", 0, 0, 0], ["Li", "3b", 0, 0, 0.5], ["B", "6c", 0, 0, 0.2464], ["Br", "6c", 0, 0, 0.3153], ["Br", "18f", 0.002, 0.2995, 0.7752]]}}, "values": {"formation_energy_eV_per_atom": -1.003, "energy_above_hull_meV_per_atom": 10, "cohesive_energy_eV_per_atom": 3.25, "band_gap_eV": 5.13, "gap_is_direct": false, "least_direct_gap_eV": 5.14, "density_g_per_cm3": 3.93, "volume_Å3_per_atom": 26.51, "magnetic_order": "none", "dimensions_of_bonding": 3, "is_polar": false, "nearest_neighbours_Å": {"B–Br": 2.01, "Li–Br": 2.77, "Rb–Br": 3.66}, "neighbours": {"Rb": "12 Br at 3.66 Å [RbBr₁₂ cuboctahedron]", "Li": "6 Br at 2.77 Å [LiBr₆ octahedron]", "B": "4 Br (1 at 2.01 and 3 at 2.03 Å)", "Br1": "1 B at 2.01 Å and 3 Rb at 3.66 Å", "Br2": "1 B at 2.03 Å, 1 Li at 2.77 Å and 1 Rb at 3.66 Å"}, "lowest_mixture_of_other_formulas": [{"formula": "RbBBr4", "space_group": "Pnma", "share_of_atoms": 0.5, "formation_energy_eV_per_atom": -1.079, "structure_is_by_analogy": true}, {"formula": "BBr3", "space_group": "P6_3/m", "share_of_atoms": 0.333, "formation_energy_eV_per_atom": -0.555, "structure_is_from": "the Materials Project"}, {"formula": "LiBr", "space_group": "Fm-3m", "share_of_atoms": 0.167, "formation_energy_eV_per_atom": -1.736, "structure_is_from": "the Materials Project"}], "energy_above_that_mixture_meV_per_atom": 10}, "notes_on_the_results": {"notes": ["Through its 6 Br, Li shares corners with 6 B. Through its 4 Br, B shares corners with 3 Li. That count leaves out Rb.", "The formation energy is relative to bcc Rb, bcc Li, α-rhombohedral B and solid Br₂.", "No moments survive from a start with parallel spins.", "The band gap is indirect, from a point near k = (0.19, 0.39, 0.76) to a point near k = (0.61, −0.3, 1.26). At their nearest, the two edges' k-points lie 0.13 Å⁻¹ apart. The least direct gap lies at a point near k = (0.28, 0.38, 0.66). Here k is in the reciprocal axes of the conventional cell."], "on_the_method": {"known_error": "On compounds with a large volume per atom in our tests, it missed measured formation enthalpies by 0.06 eV per atom and volumes by 1.7% on average. Its competing phases and elements may have used any of our builds. Put on one zero, their energies agreed within 0.13 meV per atom in nine of ten, but about one magnetic run in fifty ended in another state."}}, "run_times": {"relaxation_and_ground_state": ["The learned potential PET-MAD, first guess at the structure, which DFT may not use (12 atoms): 12 s on 4 vCPUs (AMD EPYC).", "r²SCAN+rVV10 single point (12 atoms, 32 k-points, spin-polarised): 15 s on 4 vCPUs (Intel Xeon).", "r²SCAN+rVV10 single point (12 atoms, 196 k-points): 8 s on 16 vCPUs (Intel Xeon).", "r²SCAN+rVV10 relaxation (12 atoms, 32 k-points, 6 steps): 8 s on 16 vCPUs (Intel Xeon).", "r²SCAN+rVV10 single point with band energies, 2 runs (12 atoms, 32 k-points): 7 s (bands at 46 k-points) and 12 s (bands at 52 k-points) on 16 vCPUs (Intel Xeon).", "r²SCAN+rVV10 single point with band energies (12 atoms, 32 k-points, bands at 30 k-points): 20 s on 4 vCPUs (Intel Xeon).", "Together these used 12 vCPU-minutes."]}}